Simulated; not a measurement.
{"formula": "SrBi2O4", "space_group": "C2/m", "property": "Seebeck coefficient against doping and temperature", "of": {"carriers": "electrons"}, "method": {"name": "Boltzmann equation at a constant relaxation time, on HSE06's bands with spin–orbit coupling, as our own script fitted them to its levels and r²SCAN's", "program": "The DFT code and BoltzTraP2 26.3.1", "known_error": "In our only tests with gaps over 1 eV in r²SCAN, on three oxides and TiCoSb, whose gaps reach 2.2 eV, it fell short of all 14 measured coefficients, typically by a third. Our checks add no k-points between the lines that a note describes, so a value can occasionally be off by several times what they show, above all where many bands cross near an edge, as in a supercell."}, "notes": ["Each mass is that of one parabolic band with as many electrons and the same conductivity or Seebeck coefficient.", "While one sign of carrier conducts, the coefficient depends on how the relaxation time changes with energy, and not on its length. The second set of values has scattering in proportion to the density of states, which in doped crystals missed measurements by more, nearly always falling short, and sometimes had the wrong sign.", "The highest power factor is sought among the dopings of 10¹⁷ to 10²¹ per cm³ that give the coefficient the carriers' own sign, and leave the Fermi level within 0.5 eV of the gap.", "Doping only moves the Fermi level in the static crystal's bands, which is crude at 10²¹ per cm³. Phonon drag and polarons are left out, and whether the crystal can be so doped or so heated isn't calculated.", "The remaining notes are on the crystal's structure and ground state.", "Without spin–orbit coupling, a wide gap in r²SCAN+rVV10 of an oxide of Bi is typically within about 10% of the measured edge of absorption.", "With spin–orbit coupling a gap in r²SCAN+rVV10 is usually too narrow, so it needn't be nearer the real one than the gap without."], "caution": "Some of these results are doubtful; see the notes after them.", "structure": {"cell": {"a": 19.22, "b": 4.328, "c": 5.991, "beta": 93.55}, "sites": [["Sr", "4i", 0.2349, 0, 0.2605], ["Bi", "4i", 0.101, 0, 0.812], ["Bi", "4i", 0.4248, 0, 0.7258], ["O", "4i", 0.0914, 0, 0.1713], ["O", "4i", 0.2056, 0, 0.8501], ["O", "4i", 0.3268, 0, 0.5764], ["O", "4i", 0.4057, 0, 0.074]], "relaxed_in": "r²SCAN+rVV10", "starting_structure": "a calculated one from the Materials Project"}, "values": {"net_doping_per_cm3": [1e+18, 1e+19, 1e+20, 1e+21], "seebeck_coefficient_microvolt_per_K": {"300 K": [-527, -331, -147, -22], "600 K": [-602, -404, -208, -54], "900 K": [-645, -447, -250, -85]}, "seebeck_coefficient_with_scattering_by_density_of_states_microvolt_per_K": {"300 K": [-478, -284, -122, 12], "600 K": [-569, -372, -181, 2], "900 K": [-608, -410, -213, -21]}, "seebeck_coefficient_by_axis_microvolt_per_K": {"best conducting": {"300 K": [-528, -331, -147, -14], "600 K": [-599, -401, -205, -39], "900 K": [-636, -438, -240, -63]}, "second": {"300 K": [-531, -335, -151, -32], "600 K": [-610, -412, -217, -73], "900 K": [-660, -462, -267, -111]}, "third": {"300 K": [-465, -267, -78, null], "600 K": [-530, -332, -138, null], "900 K": [null, null, null, null]}}, "conductivity_over_relaxation_time_1e18_per_ohm_m_s": {"300 K": [0.053, 0.53, 5.1, 34], "600 K": [0.049, 0.49, 4.7, 33], "900 K": [0.043, 0.43, 4.2, 30]}, "conductivity_over_relaxation_time_by_axis_1e18_per_ohm_m_s": {"best conducting": {"300 K": [0.099, 0.99, 9.6, 57], "600 K": [0.09, 0.9, 8.7, 54], "900 K": [0.078, 0.77, 7.5, 48]}, "second": {"300 K": [0.057, 0.57, 5.6, 45], "600 K": [0.054, 0.54, 5.3, 44], "900 K": [0.05, 0.5, 5.0, 42]}, "third": {"300 K": [0.0045, 0.043, 0.28, null], "600 K": [0.0024, 0.023, 0.18, null], "900 K": [null, null, null, null]}}, "fermi_level_above_the_conduction_band_bottom_eV": {"300 K": [-0.09, -0.03, 0.05, 0.29], "600 K": [-0.24, -0.12, 0.01, 0.27], "900 K": [-0.41, -0.23, -0.04, 0.24]}, "conductivity_mass_in_electron_masses": {"300 K": [0.53, 0.53, 0.55, 0.82], "600 K": [0.58, 0.58, 0.6, 0.85], "900 K": [0.65, 0.65, 0.67, 0.93]}, "seebeck_mass_in_electron_masses": {"300 K": [1.3, 1.3, 1.3, 0.73], "600 K": [1.2, 1.2, 1.1, 0.92], "900 K": [1.1, 1.1, 1.1, 1.0]}, "highest_power_factor_over_relaxation_time_1e10_W_per_m_K2_s": {"300 K": 11, "600 K": 21, "900 K": 31}, "doping_at_that_power_factor_per_cm3": {"300 K": 9e+19, "600 K": 2e+20, "900 K": 3e+20}, "seebeck_coefficient_at_that_power_factor_microvolt_per_K": {"300 K": -153, "600 K": -171, "900 K": -172}, "gap_of_these_bands_eV": 3.58}, "ground_state": {"method": "r²SCAN+rVV10", "program": "dft", "energy_above_hull_meV_per_atom": 0, "magnetic_order": "none"}, "notes_on_the_results": {"notes": ["The bands are r²SCAN's, corrected by a fit to HSE06's own levels at 39 k-points. Near the edges the fit misses a point that is left out of it by about 7 meV, on average.", "The bands have a gap of 3.58 eV, against a gap of 2.93 eV in r²SCAN with spin–orbit coupling.", "Within 0.3 eV of their bottom, the conduction bands have minima at a point near k = (0, 0.31, 0.5) (2 valleys). Here k is in the reciprocal axes of the conventional cell. Valleys with a barrier of under 15 meV between them count as one. Where two bands cross, the interpolation can make the crossing look like a valley.", "The sums count the calculated bands' states within 1.2 eV of the band edges, with BoltzTraP2's limit on the Fermi function's argument (fd._FD_XMAX) set to 60. For the second set, our script finds the mean squared velocity at each energy in bins of 0.005 meV, on up to eight randomly shifted k-meshes.", "BoltzTraP2 interpolated the bands from 1,496 k-points that symmetry leaves distinct, and misses further points near the edges by about 1 meV. The crystal's lattice planes lie up to 9.6 Å apart, so each k-point near a band edge was put on a line of 16 across the zone, at right angles to those planes. As a check, the sums were repeated with lines of half as many, and with a Fourier series that is smoother from one line to the next, each time with other random shifts. That changes the given tables of Seebeck coefficients and conductivities by 1% or less, with a coefficient's size taken as at least 86 μV/K and at most 500. The values along an axis are null wherever it conducts under 2% as well as the best, since the fit's errors of a few meV can exceed the bands' own dispersion along it.", "The values without an axis are for grains of all orientations side by side. In so low a symmetry the axes are the conductivity's principal ones, which are found anew at each doping and temperature. It can conduct under 5% as well along the third as it does at best, so the coefficient there is of little use."]}, "run_times": {"this_property": ["r²SCAN single point, 2 runs (14 atoms): 5 s (36 k-points) and 12 s (160 k-points) on 4 vCPUs (AMD EPYC).", "r²SCAN single point with band energies (14 atoms, 36 k-points, bands at 94 k-points): 14 s on 16 vCPUs (Intel Xeon).", "r²SCAN single point with band energies, 2 runs (14 atoms, 36 k-points): 10 s (bands at 32 k-points) and 10 s (bands at 30 k-points) on 4 vCPUs (AMD EPYC).", "r²SCAN+SOC single point with band energies, 17 runs (14 atoms, 36 k-points): from 28 s (bands at 4 k-points) to 4.3 min (bands at 110 k-points) on 16 vCPUs, summing to 37 min.", "Gaussian-process model of a hybrid's correction to the bands, 3 runs: 3 to 4 s each on 4 vCPUs (Intel Xeon), summing to 10 s.", "HSE06+SOC single point with band energies, 3 runs (14 atoms, 25 k-points, light settings): from 5.0 min to 14 min (both of those: bands at 9 k-points) on 16 vCPUs (AMD EPYC), summing to 25 min.", "BoltzTraP2, band interpolation and Boltzmann transport, 3 runs (14 atoms, 12 bands): from 24 s (756 irreducible k-points) to 38 s (1,496 irreducible k-points) on 4 vCPUs (Intel Xeon), summing to 88 s.", "BoltzTraP2, band interpolation and search for valleys (14 atoms, 12 bands, 405 irreducible k-points): 5 s on 4 vCPUs (Intel Xeon).", "Together these used 17 vCPU-hours."]}}